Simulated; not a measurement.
{"formula": "HfSiP", "space_group": "P4/nmm", "property": "relaxed structure and formation energy", "method": {"name": "r²SCAN", "program": "dft", "known_error": "On compounds other than oxides and halides in our tests, it missed measured formation enthalpies by 0.06 eV per atom and volumes by 1.6% on average. Its competing phases and elements may have used any of our builds. Put on one zero, their energies agreed within 0.13 meV per atom in nine of ten, but about one magnetic run in fifty ended in another state."}, "notes": ["A learned potential took the relaxation's first steps, and DFT finished it. No distortion of lower symmetry was looked for, except any that an order of spins or orbitals brings, so the crystal may be unstable against one.", "The values with spin–orbit coupling rest on a further run, with no atom moved. All the others leave it out.", "The hull is built from a list of measured and predicted phases of these elements, in the same method. Most of those were relaxed by a learned potential and then loosely by DFT, which in a few left the potential's cell as it was.", "In our tests the cohesive energies of 22 transition metals missed by 0.4 eV per atom on average, and a compound carries its elements' errors in proportion.", "The states at the Fermi level are averaged over about 0.1 eV.", "The formation energy is relative to hcp Hf, diamond Si and black P (measured enthalpies usually start from red P or else from white P, which lies higher).", "Our list of phases has no other structure of this formula, so none was compared."], "values": {"formation_energy_eV_per_atom": -0.819, "energy_above_hull_meV_per_atom": 139, "cohesive_energy_eV_per_atom": 5.62, "band_gap_eV": 0.0, "states_at_fermi_level_per_eV_per_atom": 0.29, "unenhanced_sommerfeld_coefficient_mJ_per_K2_per_mol_of_atoms": 0.68, "density_g_per_cm3": 7.88, "volume_Å3_per_atom": 16.69, "magnetic_order": "none", "formation_energy_with_spin_orbit_eV_per_atom": -0.817, "band_gap_with_spin_orbit_eV": 0.0, "states_at_fermi_level_with_spin_orbit_per_eV_per_atom": 0.29, "dimensions_of_bonding": 3, "is_polar": false, "nearest_neighbours_Å": {"Si–Si": 2.49, "Hf–P": 2.64}, "neighbours": {"Hf": "5 P (4 at 2.64 and 1 at 2.77 Å), 4 Si at 2.83 Å and 4 Hf at 3.51 Å", "Si": "4 Si at 2.49 Å and 4 Hf at 2.83 Å", "P": "5 Hf (4 at 2.64 and 1 at 2.77 Å) [PHf₅ square pyramid]"}, "lowest_mixture_of_other_formulas": [{"formula": "HfP", "space_group": "P6_3/mmc", "share_of_atoms": 0.667, "formation_energy_eV_per_atom": -1.437, "structure_is_from": "the Materials Project"}, {"formula": "Si", "share_of_atoms": 0.333}], "energy_above_that_mixture_meV_per_atom": 139}, "structure": {"origin_choice": 2, "cell": {"a": 3.514, "c": 8.11}, "sites": [["Hf", "2c", 0.25, 0.25, 0.2738], ["Si", "2a", 0.75, 0.25, 0], ["P", "2c", 0.25, 0.25, 0.6153]], "relaxed_in": "r²SCAN", "before_relaxation": {"source": "a calculated one from the Alexandria database", "space_group": "P4/nmm", "origin_choice": 2, "cell": {"a": 3.52, "c": 8.119}, "sites": [["Hf", "2c", 0.25, 0.25, 0.2727], ["Si", "2a", 0.75, 0.25, 0], ["P", "2c", 0.25, 0.25, 0.6124]]}}, "notes_on_the_results": {"notes": ["Through its 5 P, Hf shares edges with 8 Hf, and corners with 4 Hf (Hf–P–Hf 140°). That count leaves out Si.", "No lower state came from starting with parallel spins."]}, "run_times": {"relaxation_and_ground_state": ["The learned potential PET-MAD, first guess at the structure, which DFT may not use (6 atoms): 11 s on 4 vCPUs (AMD EPYC).", "r²SCAN single point, 5 runs (6 atoms): from 6 s (294 k-points, light settings) to 11 s (864 k-points) on 4 vCPUs (Intel Xeon), summing to 41 s.", "r²SCAN relaxation (6 atoms, 384 k-points, 6 steps): 18 s on 4 vCPUs (Intel Xeon).", "r²SCAN relaxation (6 atoms, 864 k-points, 4 steps): 9 s on 16 vCPUs (Intel Xeon).", "r²SCAN single point with band energies (6 atoms, 432 k-points, bands at 214 k-points): 18 s on 4 vCPUs (Intel Xeon).", "r²SCAN single point with density of states (6 atoms, 216 k-points, 1,728-point k-mesh for the density of states): 11 s on 4 vCPUs (Intel Xeon).", "r²SCAN+SOC single point with density of states (6 atoms, 216 k-points, 1,728-point k-mesh for the density of states): 12 s on 16 vCPUs (Intel Xeon).", "Together these used 12 vCPU-minutes."]}}